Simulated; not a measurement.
{"formula": "TaMnPt2", "space_group": "P4/mmm", "property": "magnetocrystalline anisotropy and orbital moments", "method": {"name": "r²SCAN with spin–orbit coupling, in the projected form, by second variation, summed by tetrahedra", "program": "dft", "known_error": "On 20 ferromagnetic metals in our tests, given their measured structures and orders, it had the measured easy direction for 16 and the anisotropy constant within a factor of two for 10, but another order can reverse its sign. r²SCAN has no unique form for spins that can tilt. On 60 random magnets with small cells, in the DFT code but with smearing, older PAW data and coarser k-meshes, the spin–orbit part in its multicollinear form, which we trust less, differed from the projected form's by a median of 21%, and had the other sign for 6. In the projected form, second variation came within 10% of self-consistent runs for 56 of the 58 of those that had both."}, "notes": ["The anisotropy is for 0 K, and includes the dipolar energy. We haven't tested the orbital moments against measurements.", "The remaining notes are on the crystal's structure and ground state.", "The magnetic orders were compared without spin–orbit coupling, which is strong on Ta, and can change which is lowest.", "r²SCAN can give a metal moments that are too large, or that the real one lacks, and can choose the wrong order."], "caution": "Some of these results are doubtful; see the notes after them.", "structure": {"cell": {"a": 3.895, "c": 3.969}, "sites": [["Ta", "1a", 0, 0, 0], ["Mn", "1c", 0.5, 0.5, 0], ["Pt", "2e", 0, 0.5, 0.5]], "relaxed_in": "r²SCAN", "starting_structure": "a calculated one from the Alexandria database"}, "values": {"anisotropy_constant_MJ_per_m3": -0.81, "anisotropy_energy_meV_per_magnetic_atom": -0.3, "easy_plane_at_right_angles_to": "c", "direction_is_clear_of_the_k_point_error": true, "field_that_turns_it_out_of_the_plane_T": 5.3, "spin_magnetisation_T": 0.39, "orbital_moments_μB": {"spins along c": {"Ta": -0.068, "Mn": 0.042}, "spins along [110]": {"Ta": -0.059, "Mn": 0.015}}}, "ground_state": {"method": "r²SCAN", "program": "dft", "energy_above_hull_meV_per_atom": 103, "magnetic_order": "ferrimagnetic"}, "notes_on_the_results": {"notes": ["Spin–orbit coupling is added to the collinear state by second variation. In r²SCAN the spin moments within atomic spheres are Ta −0.72, Mn 3.12 μB. The magnetic atoms are taken to be those of Mn.", "The spins lie in the plane at right angles to c. Along c they cost 0.305 meV per magnetic atom more, so K = −0.81 MJ/m³, to within about 0.10 from the k-points and how they are summed.", "In meV per magnetic atom, the energy along [110] less that along c is made of −0.305 from spin–orbit coupling in second variation with smearing, −0.038 from removing the smearing and +0.038 from the dipolar fields between the atoms (without a sample's shape). Half the change in each element's spin–orbit energy is Ta −1.217, Mn −0.379, Pt +1.193. That splits what two elements cause together equally between them, and would add up to the first part if second order were exact.", "Orbital moments are means over a site's atoms, projected on orthogonalised (Löwdin) atomic orbitals, in second variation, and positive where parallel to the atom's spin.", "As a magnet it has no easy axis, and so no magnetic hardness.", "The elements' parts nearly cancel, so second variation may be far off a self-consistent result.", "The dipolar part is summed over the spin density of the run without spin–orbit coupling. It leaves out each atom's field on itself, taking an atom to be all the points that lie nearest to it. With touching spheres as the atoms, it would be +0.040 meV per magnetic atom, in place of +0.038.", "In its projected form, r²SCAN sees the spin density only along the direction that is being tested, so a tilt of the spins away from that direction has no exchange field.", "The finest k-mesh has 18,522 points. The directions' energies are summed on it by tetrahedra, which have no smearing but converge more slowly with the k-mesh. The density, the spin and orbital moments and the elements' shares have a Gaussian smearing of 0.1 eV. The PAW data and the cutoff, of 627 eV, are the defaults of the DFT code.", "The remaining notes are on the crystal's structure and ground state.", "Another structure of this formula, one from Alexandria in space group I4/mmm, lies 66 meV per atom below the crystal."]}, "run_times": {"this_property": ["r²SCAN single point (4 atoms, 686 k-points, spin-polarised): 18 s on 4 vCPUs (Intel Xeon).", "NumPy and SciPy, dipolar sum over the spin density: 2 s on 4 vCPUs (Intel Xeon).", "r²SCAN single point with force-theorem magnetic anisotropy, continued from the converged state, 2 runs (4 atoms, 686 k-points, spin-polarised): 1.7 min (5,488-point k-mesh for the non-self-consistent bands) and 3.9 min (18,522-point k-mesh for the non-self-consistent bands) on 4 vCPUs (Intel Xeon).", "Together these used 24 vCPU-minutes."]}}